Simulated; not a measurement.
{"formula": "Rb3BaCe2S6", "space_group": "C2/m", "property": "relaxed structure and formation energy", "method": {"name": "r²SCAN+rVV10", "program": "dft", "known_error": "On compounds with a large volume per atom in our tests, it missed measured formation enthalpies by 0.06 eV per atom and volumes by 1.7% on average. Its competing phases and elements may have used any of our builds. Put on one zero, their energies agreed within 0.13 meV per atom in nine of ten, but about one magnetic run in fifty ended in another state."}, "notes": ["A learned potential took the relaxation's first steps, and DFT finished it. No distortion of lower symmetry was looked for, except any that an order of spins or orbitals brings, so the crystal may be unstable against one.", "The hull is built from a list of measured and predicted phases of these elements, in the same method. Most of those were relaxed by a learned potential and then loosely by DFT, which in a few left the potential's cell as it was.", "The states at the Fermi level are averaged over about 0.1 eV.", "A label such as Rb1 counts that element's sites, in the structure's order.", "The formation energy is relative to bcc Rb, bcc Ba, fcc Ce and orthorhombic S₈.", "Our list of phases has no other structure of this formula, so none was compared.", "r²SCAN leaves the 4f electron of trivalent Ce at the Fermi level, which can make an insulator a metal. A partly filled 4f shell has several states in r²SCAN, and a calculation can end in one that is up to 0.1 eV per atom above the lowest.", "r²SCAN+rVV10 can give a metal moments that are too large, or that the real one lacks, and can choose the wrong order.", "The moment on Ce is the spin alone, without the orbital moment, which opposes the spin and is usually larger."], "caution": "Some of these results are doubtful; see the notes after them.", "values": {"formation_energy_eV_per_atom": -2.038, "energy_above_hull_meV_per_atom": 0, "cohesive_energy_eV_per_atom": 4.69, "band_gap_eV": 0.0, "states_at_fermi_level_per_eV_per_atom": 0.91, "unenhanced_sommerfeld_coefficient_mJ_per_K2_per_mol_of_atoms": 2.14, "density_g_per_cm3": 3.94, "volume_Å3_per_atom": 30.39, "magnetic_order": "antiferromagnetic", "kind_of_order_is_decided_in_this_method": false, "net_moment_μB_per_formula_unit": 0.0, "dimensions_of_bonding": 3, "is_polar": false, "nearest_neighbours_Å": {"Ce–S": 2.81, "Ba–S": 3.1, "Rb–S": 3.22}, "neighbours": {"Rb1": "6 S (2 at 3.22 and 4 at 3.46 Å) [RbS₆ octahedron, angles 76 to 104°]", "Rb2": "6 S (2 at 3.25, 2 at 3.41 and 2 at 3.47 Å) [RbS₆ octahedron, angles 75 to 106°]", "Ba": "6 S (2 at 3.10 and 4 at 3.12 Å) [BaS₆ octahedron, angles 82 to 98°]", "Ce": "6 S (2 at 2.81 and 4 at 2.82 Å) [CeS₆ octahedron, angles 80 to 94°]", "S1": "2 Ce at 2.82 Å, 1 Ba at 3.10 Å and 3 Rb (1 at 3.22 and 2 at 3.41 Å)", "S2": "2 Ce at 2.81 and 2.82 Å (99° apart), 1 Ba at 3.12 Å and 3 Rb (1 at 3.25, 1 at 3.46 and 1 at 3.47 Å)"}, "lowest_mixture_of_other_formulas": [{"formula": "Rb2CeS3", "space_group": "C2/m", "share_of_atoms": 0.5, "formation_energy_eV_per_atom": -1.811, "structure_is_from": "Alexandria"}, {"formula": "RbCeS2", "space_group": "R-3m", "share_of_atoms": 0.333, "formation_energy_eV_per_atom": -2.128, "structure_is_from": "the Materials Project"}, {"formula": "BaS", "space_group": "Fm-3m", "share_of_atoms": 0.167, "formation_energy_eV_per_atom": -2.448, "structure_is_from": "the Materials Project"}], "energy_above_that_mixture_meV_per_atom": -15}, "structure": {"cell": {"a": 7.453, "b": 12.905, "c": 7.986, "beta": 108.26}, "sites": [["Rb", "2a", 0, 0, 0], ["Rb", "4g", 0, 0.3406, 0], ["Ba", "2d", 0, 0.5, 0.5], ["Ce", "4h", 0, 0.1675, 0.5], ["S", "4i", 0.2024, 0, 0.6986], ["S", "8j", 0.2496, 0.3175, 0.7009]], "relaxed_in": "r²SCAN+rVV10", "before_relaxation": {"source": "a calculated one from the Alexandria database", "space_group": "C2/m", "cell": {"a": 7.522, "b": 13.026, "c": 8.087, "beta": 108.24}, "sites": [["Rb", "2a", 0, 0, 0], ["Rb", "4g", 0, 0.3387, 0], ["Ba", "2d", 0, 0.5, 0.5], ["Ce", "4h", 0, 0.1671, 0.5], ["S", "4i", 0.2004, 0, 0.697], ["S", "8j", 0.2496, 0.3169, 0.6977]]}}, "notes_on_the_results": {"notes": ["Through its 6 S, Ba shares edges with 6 Ce. Through its 6 S, Ce shares edges with 3 Ba and 3 Ce. That count leaves out Rb.", "The relaxed crystal is itself among the listed phases, one from Alexandria.", "The magnetic order is undecided, since the states that were compared may fill their orbitals differently.", "Any gap is under 0.05 eV. Its Fermi level lies less than 0.1 eV above a gap of about 1.3 eV, with 2 electrons between them for every 24 atoms, and less than 0.1 eV below a gap of about 0.6 eV, with 2 holes between them for every 24 atoms."]}, "run_times": {"relaxation_and_ground_state": ["The learned potential PET-MAD, first guess at the structure, which DFT may not use (12 atoms): 9 s on 4 vCPUs (Intel Xeon).", "r²SCAN+rVV10 single point (12 atoms, 3×3×3 k-mesh, spin-polarised): 23 s on 4 vCPUs (Intel Xeon).", "r²SCAN+rVV10 single point, 18 runs: from 5 s (12 atoms, 100 k-points, light settings) to 75 s (24 atoms, 147 k-points, spin-polarised) on 16 vCPUs, summing to 6.5 min.", "r²SCAN+rVV10 relaxation (12 atoms, 5×5×5 k-mesh, spin-polarised, 5 steps): 18 s on 16 vCPUs (AMD EPYC).", "r²SCAN+rVV10 single point (12 atoms, 100 k-points, spin-polarised, light settings): 46 s on 16 vCPUs (AMD EPYC).", "r²SCAN+rVV10 single point with band energies (24 atoms, 147 k-points, bands at 119 k-points, spin-polarised): 1.9 min on 16 vCPUs (AMD EPYC).", "Together these used 2.6 vCPU-hours."]}}